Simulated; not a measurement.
{"formula": "C16H12N4S2", "space_group": "P-1", "property": "electric field gradients and quadrupole couplings", "method": {"name": "r²SCAN+rVV10", "program": "dft", "known_error": "In our tests on 74 crystals, 83 quadrupole couplings of various elements lay typically 10% from the measured ones, and within 25% four times in five, though small ones can be far off."}, "notes": ["The gradients are for atoms at rest. Vzz is the tensor's principal value of largest size. A coupling is the size of eQVzz/h, for the isotope's tabulated quadrupole moment Q (Stone, IAEA, INDC(NDS)-0833, 2021). A site's number counts its element's sites in the structure's order.", "Our tests had no ²H, and no ¹⁴N in a molecule. Where water or a CH₃, NH₃ or NH₄ group turns, a measured coupling is an average, and can be far smaller."], "caution": "Some of these results are doubtful; see the notes after them.", "values": {"sites": {"C1": {"Vzz_1e21_V_per_m2": 2.87, "asymmetry": 0.14}, "C2": {"Vzz_1e21_V_per_m2": 2.99, "asymmetry": 0.03}, "C3": {"Vzz_1e21_V_per_m2": 3.41, "asymmetry": 0.04}, "C4": {"Vzz_1e21_V_per_m2": 2.83, "asymmetry": 0.62}, "C5": {"Vzz_1e21_V_per_m2": 2.78, "asymmetry": 0.37}, "C6": {"Vzz_1e21_V_per_m2": 2.88, "asymmetry": 0.14}, "C7": {"Vzz_1e21_V_per_m2": 3.07, "asymmetry": 0.32}, "C8": {"Vzz_1e21_V_per_m2": 2.91, "asymmetry": 0.63}, "C9": {"Vzz_1e21_V_per_m2": 2.92, "asymmetry": 0.64}, "C10": {"Vzz_1e21_V_per_m2": 2.73, "asymmetry": 0.59}, "C11": {"Vzz_1e21_V_per_m2": 2.89, "asymmetry": 0.13}, "C12": {"Vzz_1e21_V_per_m2": 2.85, "asymmetry": 0.13}, "C13": {"Vzz_1e21_V_per_m2": 3.37, "asymmetry": 0.08}, "C14": {"Vzz_1e21_V_per_m2": 3.04, "asymmetry": 0.33}, "C15": {"Vzz_1e21_V_per_m2": 3.02, "asymmetry": 0.04}, "C16": {"Vzz_1e21_V_per_m2": 2.76, "asymmetry": 0.38}, "H1": {"Vzz_1e21_V_per_m2": 3.27, "asymmetry": 0.13, "isotope": "2H", "quadrupole_coupling_size_MHz": 0.226, "highest_NQR_line_MHz": 0.177}, "H2": {"Vzz_1e21_V_per_m2": 2.72, "asymmetry": 0.08, "isotope": "2H", "quadrupole_coupling_size_MHz": 0.188, "highest_NQR_line_MHz": 0.145}, "H3": {"Vzz_1e21_V_per_m2": 2.86, "asymmetry": 0.06, "isotope": "2H", "quadrupole_coupling_size_MHz": 0.198, "highest_NQR_line_MHz": 0.151}, "H4": {"Vzz_1e21_V_per_m2": 2.52, "asymmetry": 0.16, "isotope": "2H", "quadrupole_coupling_size_MHz": 0.174, "highest_NQR_line_MHz": 0.137}, "H5": {"Vzz_1e21_V_per_m2": 2.76, "asymmetry": 0.07, "isotope": "2H", "quadrupole_coupling_size_MHz": 0.191, "highest_NQR_line_MHz": 0.146}, "H6": {"Vzz_1e21_V_per_m2": 2.75, "asymmetry": 0.07, "isotope": "2H", "quadrupole_coupling_size_MHz": 0.19, "highest_NQR_line_MHz": 0.146}, "H7": {"Vzz_1e21_V_per_m2": 2.73, "asymmetry": 0.08, "isotope": "2H", "quadrupole_coupling_size_MHz": 0.189, "highest_NQR_line_MHz": 0.145}, "H8": {"Vzz_1e21_V_per_m2": 2.74, "asymmetry": 0.09, "isotope": "2H", "quadrupole_coupling_size_MHz": 0.19, "highest_NQR_line_MHz": 0.146}, "H9": {"Vzz_1e21_V_per_m2": 2.61, "asymmetry": 0.16, "isotope": "2H", "quadrupole_coupling_size_MHz": 0.18, "highest_NQR_line_MHz": 0.143}, "H10": {"Vzz_1e21_V_per_m2": 2.77, "asymmetry": 0.07, "isotope": "2H", "quadrupole_coupling_size_MHz": 0.192, "highest_NQR_line_MHz": 0.147}, "H11": {"Vzz_1e21_V_per_m2": 2.89, "asymmetry": 0.05, "isotope": "2H", "quadrupole_coupling_size_MHz": 0.2, "highest_NQR_line_MHz": 0.153}, "H12": {"Vzz_1e21_V_per_m2": 3.31, "asymmetry": 0.13, "isotope": "2H", "quadrupole_coupling_size_MHz": 0.228, "highest_NQR_line_MHz": 0.179}, "N1": {"Vzz_1e21_V_per_m2": -3.53, "asymmetry": 0.76, "Vzz_axis": "at 87° to the line to its nearest atom, an H", "isotope": "14N", "quadrupole_coupling_size_MHz": 1.74, "highest_NQR_line_MHz": 1.64}, "N2": {"Vzz_1e21_V_per_m2": -9.45, "asymmetry": 0.31, "Vzz_axis": "at 60° to its shortest bond (to C)", "isotope": "14N", "quadrupole_coupling_size_MHz": 4.67, "highest_NQR_line_MHz": 3.86}, "N3": {"Vzz_1e21_V_per_m2": -9.43, "asymmetry": 0.3, "Vzz_axis": "at 60° to its shortest bond (to C)", "isotope": "14N", "quadrupole_coupling_size_MHz": 4.66, "highest_NQR_line_MHz": 3.85}, "N4": {"Vzz_1e21_V_per_m2": -3.84, "asymmetry": 0.65, "Vzz_axis": "at 89° to the line to its nearest atom, an H", "isotope": "14N", "quadrupole_coupling_size_MHz": 1.9, "highest_NQR_line_MHz": 1.73}, "S1": {"Vzz_1e21_V_per_m2": -18.4, "asymmetry": 0.96, "isotope": "33S", "quadrupole_coupling_size_MHz": 30.9, "highest_NQR_line_MHz": 17.6}, "S2": {"Vzz_1e21_V_per_m2": 18.2, "asymmetry": 0.98, "isotope": "33S", "quadrupole_coupling_size_MHz": 30.5, "highest_NQR_line_MHz": 17.5}}}, "structure": {"cell": {"a": 7.124, "b": 8.649, "c": 11.787, "alpha": 84.25, "beta": 79.31, "gamma": 82.04}, "sites": [["C", "2i", 0.0053, 0.3191, 0.424], ["C", "2i", 0.0326, 0.4723, 0.4446], ["C", "2i", 0.0836, 0.4535, 0.9627], ["C", "2i", 0.076, 0.2708, 0.3126], ["C", "2i", 0.0897, 0.7769, 0.4833], ["C", "2i", 0.1276, 0.5689, 0.3542], ["C", "2i", 0.1538, 0.7234, 0.3764], ["C", "2i", 0.1944, 0.505, 0.2475], ["C", "2i", 0.3093, 0.9849, 0.7534], ["C", "2i", 0.3269, 0.2387, 0.6745], ["C", "2i", 0.4019, 0.9214, 0.6499], ["C", "2i", 0.413, 0.1911, 0.565], ["C", "2i", 0.4136, 0.0426, 0.0379], ["C", "2i", 0.4464, 0.7572, 0.6371], ["C", "2i", 0.454, 0.028, 0.5537], ["C", "2i", 0.4636, 0.2964, 0.4662], ["H", "2i", 0.0773, 0.7223, 0.0174], ["H", "2i", 0.0596, 0.1546, 0.2908], ["H", "2i", 0.1131, 0.8931, 0.5002], ["H", "2i", 0.1487, 0.241, 0.8904], ["H", "2i", 0.2262, 0.7965, 0.3062], ["H", "2i", 0.261, 0.9088, 0.8292], ["H", "2i", 0.2719, 0.5729, 0.1757], ["H", "2i", 0.2978, 0.3624, 0.6901], ["H", "2i", 0.324, 0.2548, 0.1058], ["H", "2i", 0.4063, 0.6763, 0.7113], ["H", "2i", 0.4275, 0.4209, 0.475], ["H", "2i", 0.4483, 0.7668, 0.9872], ["N", "2i", 0.0526, 0.3127, 0.9455], ["N", "2i", 0.1688, 0.3607, 0.2278], ["N", "2i", 0.2767, 0.1385, 0.7652], ["N", "2i", 0.4297, 0.188, 0.053], ["S", "2i", 0.2191, 0.9541, 0.0954], ["S", "2i", 0.2893, 0.5293, 0.9098]], "relaxed_in": "r²SCAN+rVV10", "starting_structure": "a measured one from the Crystallography Open Database"}, "ground_state": {"method": "r²SCAN+rVV10", "program": "dft", "energy_above_hull_meV_per_atom": 179, "magnetic_order": "none"}, "notes_on_the_results": {"notes": ["By Löwdin's projections, N2's p orbital along the axis of Vzz holds 1.59 electrons, and the two across it 1.15 each on average; N3's p orbital along the axis of Vzz holds 1.59 electrons, and the two across it 1.15 each on average; N4's p orbital along the axis of Vzz holds 1.51 electrons, and the two across it 1.30 each on average. These counts move charge from anions to cations, so they compare only between sites with like neighbours, and to about 0.03 electron. In our tests such counts followed large changes of a gradient, but not always those of about 10%.", "Where the asymmetry is near 1, Vzz's sign and axis say little.", "The remaining notes are on the crystal's structure and ground state.", "In our tests on crystals of molecules, so narrow a gap in r²SCAN+rVV10 was typically 25 to 40% narrower than HSE06's, which may itself be too narrow."]}, "run_times": {"this_property": ["r²SCAN+rVV10 single point with electric field gradients (68 atoms, 72 k-points): 44 s on 16 vCPUs (Intel Xeon).", "r²SCAN+rVV10 single point (68 atoms, 72 k-points): 41 s on 16 vCPUs (AMD EPYC).", "Together these used 23 vCPU-minutes."]}}